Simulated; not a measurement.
{"formula": "NbMn2Pt", "space_group": "P4/mmm", "property": "plasma frequency and Fermi velocity", "method": {"name": "r²SCAN", "program": "The DFT code and BoltzTraP2 26.3.1", "known_error": "In our tests on 28 metals, its plasma frequencies missed the measured ones by 13% in the median and were mostly too high, most of all in the magnets Fe and FeSn, at 1.7 and 2.6 times the measured."}, "notes": ["BoltzTraP2 interpolated the bands from 294 irreducible k-points. The sums over the Fermi surface are at 300 K, without spin–orbit coupling. The plasma frequency is Drude's, unscreened. All electrons are taken to have one mean free path λ, which isn't calculated. Correlations that make electrons heavier are left out.", "These are the figures of the magnetic order that is given, and can change much with that order.", "The remaining notes are on the crystal's structure and ground state.", "r²SCAN can give a metal moments that are too large, or that the real one lacks, and can choose the wrong order.", "r²SCAN's large moments on Mn made several metals' volumes over 5% too large in our tests."], "structure": {"cell": {"a": 4.169, "c": 3.449}, "sites": [["Nb", "1a", 0, 0, 0], ["Mn", "2e", 0, 0.5, 0.5], ["Pt", "1c", 0.5, 0.5, 0]], "relaxed_in": "r²SCAN", "starting_structure": "a calculated one from the Alexandria database"}, "values": {"plasma_frequency_eV": 3.89, "rms_fermi_velocity_1e5_m_per_s": 4.99, "resistivity_times_mean_free_path_1e-16_ohm_m2": 17.7, "lowest_plasma_frequency_eV": 3.59, "highest_plasma_frequency_eV": 4.43, "resistivity_times_mean_free_path_along_best_axis_1e-16_ohm_m2": 14.8, "resistivity_times_mean_free_path_along_worst_axis_1e-16_ohm_m2": 19.6, "spin_polarisation_of_current_percent": -24}, "ground_state": {"method": "r²SCAN", "program": "dft", "energy_above_hull_meV_per_atom": 75, "magnetic_order": "ferrimagnetic"}, "notes_on_the_results": {"notes": ["The plasma frequency is 3.59 eV in the ab plane and 4.43 along c, with a root mean square of 3.89.", "The resistivity times λ is 19.6 × 10⁻¹⁶ Ω m² in the ab plane and 14.8 along c, with a harmonic mean of 17.7.", "The mean plasma frequency is 2.39 eV for the majority spin and 3.06 eV for the minority spin, which add in squares. In these sums the two spins have 0.12 and 0.23 states per eV and atom, with root-mean-square velocities of 5.23 and 4.87 × 10⁵ m/s. With one relaxation time, the current's spin polarisation is 24%, in favour of the minority spin."]}, "run_times": {"this_property": ["r²SCAN single point with band energies (4 atoms, 3,328 k-points, bands at 125 k-points, spin-polarised): 25 s on 4 vCPUs (AMD EPYC).", "r²SCAN single point with band energies, 2 runs (4 atoms, 3,328 k-points, spin-polarised): 11 s (bands at 320 k-points) and 12 s (bands at 294 k-points) on 16 vCPUs (AMD EPYC).", "BoltzTraP2, band interpolation and Boltzmann transport, 2 runs (4 atoms, 10 bands): 13 s (125 irreducible k-points) and 13 s (294 irreducible k-points) on 4 vCPUs (Intel Xeon).", "Together these used 9.5 vCPU-minutes."]}}